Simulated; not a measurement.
{"material": "amorphous SiO₂/largely crystalline HfO₂ with an oxide layer of 75% Tb and 25% Ca", "family": "dipole layers between amorphous silica and largely crystalline hafnia", "design": {"dopant": "Tb", "codopant": "Ca", "share": 25}, "added_cations_1e14_per_cm2": {"Ca": 1.81, "Tb": 5.44}, "method": "Learned potentials made this structure. NEP89 quenched the two films, and PET-MAD relaxed them, and then, with every mass set to 25 u, melted the middle of the stack at 5000 K, held it at 3200 K for 4.5 ps, cooled it to 1400 K in 9 ps and then to 100 K, and relaxed it. r²SCAN in our DFT code at 500 eV (PAW, Γ point, dipole correction) then relaxed it for up to 12 steps, towards 0.12 eV/Å. Atoms tagged 0 stayed where the potentials put them, and those tagged 2 moved as one body. The undoped stacks' and crystalline oxides' values were calculated beforehand in our DFT code, with the same PAW files. A threshold shift is the vacuum step of a blank, which is the same stack with a layer of HfO₂, less this stack's. The learned potential is poor for open 4f shells, so it melted Y in place of Tb, and only the DFT relaxation tells the two apart. There Tb is trivalent, with its 4f electrons held in the core, so their levels are left out of the gap.", "check_against_measurements": "This method missed its check: for six elements, differences between mean shifts were 0.32 V off, where 0.25 was allowed and predicting no change gives 0.44. That supports a large change's direction, and not its size. The other quantities are unchecked. No measured shift was compared for Ca. No measured shift was compared for Tb.", "limits": "There is no silicon channel, gate metal or fixed charge, and the layer was put at the interface by hand. The potentials have no explicit long-range electrostatics. PET-MAD's energies favour large dipoles more than r²SCAN's do, so it probably exaggerates differences between layers. The slab's free faces can set its gap. The melt's height is fixed by an assumed volume for each oxide, which the added thickness mostly repeats.", "note": "This is one small glass. Its step scatters from glass to glass by 0.6 to 1.2 V, depending on the layer, so only the mean of many is a prediction. A state's shares are as our DFT code divides it among the atoms, and another division would give other shares.", "caution": "Some of these results are doubtful; see the notes after them.", "zero_of_the_shifts": "The blank only adds HfO₂ to HfO₂, which should shift nothing, yet its vacuum step lies 0.26 ± 0.05 V from that of the stack with no layer, for an unknown cause. So the zero of these shifts is unsure by about that much, and those from the blank were mostly more negative than the measured ones.", "threshold_shift_of_all_cells_V": {"mean": -0.544, "standard_error": 0.074, "cells": 127, "mean_from_the_stack_with_no_layer": -0.282}, "r2SCAN": {"vacuum_step_hafnia_less_silica_eV": -1.259, "slab_gap_eV": 4.351, "highest_filled_state_shares": {"Si": 0.01, "O": 0.94, "Hf": 0.03, "Ca": 0.01, "Tb": 0.01}, "lowest_empty_state_shares": {"Si": 0.0, "O": 0.4, "Hf": 0.6, "Ca": 0.0, "Tb": 0.0}, "threshold_shift_V": -1.143, "largest_force_left_eV_per_angstrom": 0.111, "dopants": {"Ca": {"effective_coordination_number": 4.48, "oxygen_bond_angstrom": 2.32, "share_of_its_oxygens_on_Si": 0.7, "share_of_its_oxygens_on_Hf": 0.3}, "Tb": {"effective_coordination_number": 5.42, "oxygen_bond_angstrom": 2.312, "share_of_its_oxygens_on_Si": 0.56, "share_of_its_oxygens_on_Hf": 0.52}}, "Si_O_Si_bridges": 41, "oxygens_on_one_Si": 14, "O_O_bonds": 0}, "structure_from_the_learned_potentials": {"cell_angstrom": [10.5, 10.5, 29.0], "elements": "Si O O O O O Si Si Si O O Si O O O O Si O Si O O Si Si O O O Si O O Si O O Si Si O Si O Si O O Si Si Si O O O O O Si O O O O O O O O O Si O O O Si O Si O Si O O O Si O Hf Hf Hf O O O O O O O O O O O O Hf Hf Hf O O Hf Hf Hf O Hf Hf O Hf Hf O O O O O Hf O O O Hf Hf O Hf O O O Hf O Hf O O O O O O O O Hf O O O O O O Hf Hf Hf O Hf O O O O Ca O O Ca O Tb O Tb O O Tb O O Tb Tb O Tb O O", "tags": "1110001011101001010110000001010001111000110010010101001010110110100101012222112221122111111211222121212111221111211122122111122222122121222111221111111111111111111", "positions_angstrom": [[9.888, 7.33, 11.98], [9.364, 5.082, 9.834], [4.631, 9.755, 10.08], [1.648, 9.165, 5.736], [3.771, 7.743, 5.358], [7.476, 1.032, 5.999], [2.816, 5.735, 15.031], [8.667, 5.42, 8.412], [10.167, 5.93, 14.777], [3.882, 0.643, 13.862], [7.536, 3.28, 10.098], [5.131, 8.196, 6.145], [1.596, 0.272, 12.496], [7.151, 5.95, 8.292], [3.136, 3.356, 7.302], [7.325, 9.22, 12.986], [9.757, 3.975, 6.39], [9.673, 6.786, 13.496], [4.71, 3.02, 7.274], [5.346, 3.402, 11.48], [1.572, 4.44, 9.451], [0.182, 9.459, 6.352], [2.316, 7.725, 6.054], [6.136, 0.165, 8.021], [9.752, 8.157, 6.015], [8.655, 4.036, 7.578], [6.038, 0.501, 6.462], [3.462, 8.948, 12.362], [9.465, 2.635, 5.585], [0.359, 4.924, 10.504], [4.958, 1.707, 6.336], [1.26, 6.576, 5.635], [10.224, 6.617, 6.2], [4.285, 8.541, 11.068], [7.442, 4.311, 12.925], [6.067, 2.717, 10.122], [2.388, 1.541, 16.232], [5.891, 5.716, 7.304], [1.317, 1.88, 8.603], [0.708, 3.971, 7.107], [6.07, 10.334, 9.6], [6.245, 3.192, 12.885], [0.189, 0.71, 8.762], [9.818, 6.382, 7.771], [9.518, 0.833, 12.777], [0.458, 9.828, 7.928], [9.933, 0.17, 5.636], [6.214, 1.155, 10.478], [9.016, 1.282, 6.353], [0.207, 3.806, 11.637], [6.062, 6.858, 6.129], [10.438, 0.482, 10.35], [9.345, 1.273, 7.973], [4.539, 5.926, 8.195], [3.566, 7.455, 10.078], [2.402, 7.455, 7.665], [10.384, 8.871, 12.013], [9.585, 5.311, 5.462], [2.783, 10.076, 13.399], [3.038, 4.188, 15.436], [4.741, 8.423, 7.716], [5.683, 7.745, 11.556], [0.105, 10.483, 11.937], [5.104, 2.772, 8.818], [7.219, 8.482, 11.581], [5.697, 9.625, 5.639], [1.774, 3.389, 8.172], [0.493, 6.43, 11.181], [5.662, 4.224, 6.704], [5.293, 3.791, 14.035], [3.788, 7.325, 8.472], [7.209, 9.326, 10.172], [4.445, 4.531, 23.202], [7.945, 9.784, 23.22], [6.195, 1.867, 22.105], [7.945, 0.752, 21.828], [2.683, 2.137, 19.826], [6.186, 7.404, 19.998], [6.196, 8.489, 23.589], [4.446, 3.278, 21.617], [7.949, 8.533, 21.635], [0.918, 7.547, 18.045], [9.56, 9.838, 19.381], [6.193, 5.679, 23.635], [6.192, 0.433, 23.641], [6.451, 2.05, 15.865], [7.834, 4.639, 17.681], [2.736, 6.104, 18.318], [4.503, 8.894, 19.462], [6.232, 6.046, 18.236], [2.167, 9.226, 14.652], [4.445, 0.751, 21.82], [9.75, 6.181, 18.197], [0.873, 3.569, 19.512], [4.444, 9.786, 23.217], [0.944, 0.752, 21.821], [0.945, 4.533, 23.207], [7.879, 3.306, 19.454], [4.447, 8.531, 21.634], [6.091, 0.748, 17.504], [7.943, 4.531, 23.206], [6.148, 2.143, 19.974], [2.695, 0.435, 23.638], [4.244, 10.129, 17.738], [4.612, 7.514, 17.998], [7.01, 1.809, 13.053], [2.696, 7.121, 22.114], [9.691, 3.239, 23.58], [6.272, 4.625, 19.714], [2.645, 4.629, 19.75], [4.493, 3.47, 19.482], [1.016, 8.847, 19.561], [9.698, 8.492, 23.591], [7.925, 8.604, 19.585], [0.988, 4.967, 17.819], [9.451, 10.494, 16.189], [7.946, 6.007, 21.822], [9.694, 1.87, 22.109], [6.162, 6.196, 16.119], [9.696, 7.122, 22.115], [2.697, 5.68, 23.635], [4.438, 4.962, 18.039], [6.411, 9.863, 19.116], [9.751, 7.345, 19.976], [9.677, 2.11, 19.98], [2.696, 3.24, 23.573], [0.94, 3.279, 21.623], [9.696, 0.435, 23.642], [2.695, 1.868, 22.104], [7.944, 3.28, 21.62], [9.612, 4.647, 19.563], [9.695, 5.68, 23.635], [0.946, 6.004, 21.821], [7.92, 1.702, 18.057], [0.945, 8.53, 21.633], [9.748, 0.851, 18.052], [0.945, 9.786, 23.216], [6.196, 7.122, 22.114], [6.194, 3.237, 23.574], [2.714, 0.949, 18.104], [0.662, 2.291, 17.936], [7.982, 7.297, 18.086], [4.446, 6.004, 21.816], [2.695, 8.492, 23.587], [5.17, 5.673, 12.496], [2.832, 6.759, 16.314], [8.366, 7.344, 11.362], [1.002, 3.35, 15.924], [6.294, 9.829, 16.031], [8.856, 2.805, 11.758], [9.947, 6.89, 16.079], [4.828, 7.954, 15.831], [9.451, 4.507, 15.098], [3.921, 6.457, 14.089], [7.698, 0.248, 14.47], [1.073, 10.146, 17.87], [2.739, 9.927, 19.757], [7.224, 4.293, 15.53], [0.618, 8.885, 16.097], [4.528, 2.161, 17.817], [4.182, 2.269, 15.29], [1.253, 5.655, 14.515], [2.731, 7.405, 19.919]]}, "structure_after_r2SCAN": {"cell_angstrom": [10.5, 10.5, 29.0], "elements": "Si O O O O O Si Si Si O O Si O O O O Si O Si O O Si Si O O O Si O O Si O O Si Si O Si O Si O O Si Si Si O O O O O Si O O O O O O O O O Si O O O Si O Si O Si O O O Si O Hf Hf Hf O O O O O O O O O O O O Hf Hf Hf O O Hf Hf Hf O Hf Hf O Hf Hf O O O O O Hf O O O Hf Hf O Hf O O O Hf O Hf O O O O O O O O Hf O O O O O O Hf Hf Hf O Hf O O O O Ca O O Ca O Tb O Tb O O Tb O O Tb Tb O Tb O O", "tags": "1110001011101001010110000001010001111000110010010101001010110110100101012222112221122111111211222121212111221111211122122111122222122121222111221111111111111111111", "positions_angstrom": [[9.874, 7.383, 11.768], [9.384, 5.023, 9.828], [4.558, 9.728, 9.99], [1.648, 9.165, 5.736], [3.771, 7.743, 5.358], [7.476, 1.032, 5.999], [2.693, 5.665, 14.616], [8.667, 5.42, 8.412], [10.09, 5.745, 14.34], [4.044, 0.598, 13.646], [7.583, 3.149, 10.083], [5.131, 8.196, 6.145], [1.597, 0.236, 12.592], [7.151, 5.95, 8.292], [3.136, 3.356, 7.302], [7.394, 9.222, 12.795], [9.757, 3.975, 6.39], [9.47, 6.641, 13.149], [4.71, 3.02, 7.274], [5.298, 3.426, 11.33], [1.622, 4.478, 9.406], [0.182, 9.459, 6.352], [2.316, 7.725, 6.054], [6.136, 0.165, 8.021], [9.752, 8.157, 6.015], [8.655, 4.036, 7.578], [6.038, 0.501, 6.462], [3.451, 8.912, 12.279], [9.465, 2.635, 5.585], [0.429, 5.004, 10.441], [4.958, 1.707, 6.336], [1.26, 6.576, 5.635], [10.224, 6.617, 6.2], [4.284, 8.526, 11.004], [7.307, 4.498, 12.678], [6.088, 2.662, 10.081], [2.312, 1.365, 15.832], [5.891, 5.716, 7.304], [1.317, 1.88, 8.603], [0.708, 3.971, 7.107], [5.996, 10.348, 9.572], [6.21, 3.277, 12.702], [0.189, 0.71, 8.762], [9.818, 6.382, 7.771], [9.558, 0.949, 12.704], [0.458, 9.828, 7.928], [9.933, 0.17, 5.636], [6.072, 1.122, 10.511], [9.016, 1.282, 6.353], [0.349, 3.973, 11.649], [6.062, 6.858, 6.129], [10.528, 0.425, 10.341], [9.345, 1.273, 7.973], [4.539, 5.926, 8.195], [3.564, 7.394, 10.076], [2.402, 7.455, 7.665], [10.37, 8.897, 12.088], [9.585, 5.311, 5.462], [2.882, 10.048, 13.348], [2.8, 4.096, 14.972], [4.741, 8.423, 7.716], [5.715, 7.769, 11.428], [0.124, 10.513, 11.944], [5.104, 2.772, 8.818], [7.247, 8.5, 11.398], [5.697, 9.625, 5.639], [1.774, 3.389, 8.172], [0.533, 6.575, 10.949], [5.662, 4.224, 6.704], [5.251, 3.815, 13.862], [3.788, 7.325, 8.472], [7.184, 9.369, 10.028], [4.344, 4.286, 22.78], [7.844, 9.539, 22.798], [6.094, 1.622, 21.683], [7.844, 0.507, 21.406], [2.57, 1.906, 19.43], [6.085, 7.179, 19.585], [6.096, 8.244, 23.168], [4.345, 3.033, 21.195], [7.848, 8.288, 21.213], [0.79, 7.318, 17.632], [9.474, 9.599, 18.98], [6.092, 5.433, 23.213], [6.091, 0.188, 23.219], [6.378, 1.994, 15.642], [7.862, 4.512, 17.304], [2.606, 5.881, 17.909], [4.4, 8.699, 19.081], [6.108, 5.9, 17.827], [2.469, 9.12, 14.632], [4.344, 0.506, 21.398], [9.598, 5.921, 17.816], [0.788, 3.331, 19.111], [4.344, 9.54, 22.795], [0.844, 0.507, 21.399], [0.844, 4.288, 22.786], [7.82, 3.099, 19.047], [4.347, 8.286, 21.212], [5.994, 0.64, 17.24], [7.843, 4.286, 22.784], [6.047, 1.899, 19.504], [2.594, 0.19, 23.216], [4.157, 9.932, 17.358], [4.485, 7.326, 17.623], [7.1, 1.987, 12.956], [2.596, 6.876, 21.692], [9.591, 2.994, 23.159], [6.189, 4.392, 19.242], [2.555, 4.406, 19.349], [4.388, 3.286, 19.075], [0.917, 8.601, 19.155], [9.597, 8.246, 23.169], [7.825, 8.402, 19.179], [0.871, 4.725, 17.438], [9.434, 10.286, 15.802], [7.845, 5.762, 21.4], [9.594, 1.625, 21.687], [6.067, 6.09, 15.775], [9.596, 6.877, 21.694], [2.596, 5.435, 23.213], [4.324, 4.765, 17.614], [6.298, 9.661, 18.786], [9.634, 7.103, 19.571], [9.607, 1.865, 19.575], [2.596, 2.994, 23.151], [0.84, 3.034, 21.202], [9.595, 0.189, 23.22], [2.594, 1.623, 21.682], [7.844, 3.034, 21.198], [9.526, 4.403, 19.216], [9.594, 5.434, 23.214], [0.846, 5.759, 21.399], [7.89, 1.498, 17.675], [0.845, 8.285, 21.212], [9.691, 0.609, 17.668], [0.844, 9.541, 22.794], [6.095, 6.877, 21.692], [6.093, 2.992, 23.152], [2.602, 0.731, 17.696], [0.594, 2.042, 17.544], [7.876, 7.126, 17.677], [4.346, 5.759, 21.395], [2.594, 8.247, 23.166], [5.105, 5.672, 12.177], [2.686, 6.615, 15.95], [8.424, 7.445, 11.024], [0.883, 3.073, 15.526], [6.264, 9.756, 15.783], [8.93, 3.019, 11.805], [9.794, 6.568, 15.713], [4.638, 7.972, 15.504], [9.474, 4.242, 14.508], [3.84, 6.397, 13.747], [7.659, 0.249, 14.306], [0.996, 9.895, 17.459], [2.628, 9.7, 19.363], [7.191, 4.253, 15.179], [0.588, 8.59, 15.709], [4.369, 1.988, 17.441], [4.138, 2.267, 15.057], [1.177, 5.809, 14.012], [2.606, 7.171, 19.511]]}, "notes_on_the_results": {"known_limit": "Where our DFT code holds a lanthanide's 4f shell in the core, it uses pslibrary's PAW files with an added f projector. That projector was set by agreement with VASP, so a repeat in VASP isn't wholly independent. "}, "run_times": ["melt and quench of 2 cells with the learned potential PET-MAD, 64 runs (163 atoms): 2,043 to 5,479 s each on 4 vCPUs (AMD EPYC, Intel Xeon).", "r²SCAN relaxation in our DFT code, 127 runs (163 atoms): 131 to 1,026 s each on 16 vCPUs (AMD EPYC, Intel Xeon).", "HSE06 single point in our DFT code, 4 runs (163 atoms): 568 to 912 s each on 16 vCPUs (AMD EPYC, Intel Xeon)."]}